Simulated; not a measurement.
{"formula": "InS", "space_group": "R3m", "property": "point defect", "of": {"defect": "As on S's site", "site": ["S", "3a", 0, 0, 0.4959]}, "method": {"name": "r²SCAN+rVV10 supercell at one k-point, searched from several starting structures in PBEsol, corrected for its size, and set against HSE06's band edges", "program": "VASP 6.6.1, with our DFT code for the band edges and the permittivity, and pydefect 0.10.1 for the correction", "known_error": "Twenty-four acceptors' levels were 0.26 eV from measured ones on average, and mostly too deep; formation energies were 0.5 eV off for Schottky and Frenkel pairs, nearly all in halides, and a like calculation of neutral oxygen vacancies was 0.8 eV off."}, "notes": ["Only the nearest neighbours are listed, so longer bonds may be left out.", "The remaining notes are on the crystal's structure and ground state.", "The gap in r²SCAN+rVV10 is typically 20 to 30% too narrow, by our tests."], "caution": "Some of these results are doubtful; see the notes after them.", "values": {"host_band_gap_eV": 1.66, "stable_charges": [0, -1], "transition_levels": [{"charges": "0/-1", "above_valence_band_eV": 0.32, "below_conduction_band_eV": 1.34}], "formation_energy_with_fermi_level_at_valence_band_top_eV": {"0": 1.48, "-1": 1.79}, "formation_energy_with_fermi_level_in_mid_gap_eV": 0.97, "growth_for_these_energies": {"favours_the_defect": "most", "chemical_potentials_from_elements_at_0_K_eV": {"As": -0.43, "S": -1.09}, "in_equilibrium_with": ["solid InAs from the Materials Project"]}, "unpaired_electrons": {"0": 1, "-1": 0}}, "structure": {"cell": {"a": 3.869, "c": 24.354}, "sites": [["In", "3a", 0, 0, 0], ["In", "3a", 0, 0, 0.1146], ["S", "3a", 0, 0, 0.2853], ["S", "3a", 0, 0, 0.4959]], "relaxed_in": "r²SCAN+rVV10", "starting_structure": "a calculated one from the Open Quantum Materials Database"}, "ground_state": {"method": "r²SCAN+rVV10", "program": "our DFT code", "energy_above_hull_meV_per_atom": 14, "magnetic_order": "none"}, "notes_on_the_results": {"notes": ["Charges from +1 to −1 were calculated, in a supercell of 48 atoms whose images lie 11.4 Å apart. There, at one mean-value k-point, away from Γ, VASP relaxed nine defect structures with PBEsol, and then, with r²SCAN+rVV10, the best at each charge that the defect held. A relaxation stops, often at its first step in the second functional, once it is predicted to gain under 4 meV more in the first or 8 meV in the second, and that gain is counted. One that runs out of steps may have up to 50 meV left. The size correction (after Kumagai and Oba) uses a static permittivity of 6.7 to 9.8 by axis. Of two sites it is on the one that is lowest at a charge of −1, by 0.00 eV in PBEsol. Its other charges were started only there, and on another site its levels may differ.", "Aligned by the mean electrostatic potential, HSE06's valence-band top lies 0.27 eV below r²SCAN+rVV10's, and its conduction-band bottom 0.16 eV above r²SCAN+rVV10's, whose gap is 1.22 eV with the supercell's settings. Unless it is said below, a deep level stays put while those edges move, so its depth changes by that edge's shift.", "At a charge of 0 the hole has a wide orbital made of the band's own states, so that hole's energy is counted from the valence-band top, and moves with it from r²SCAN to HSE06.", "At a charge of −1, it has 3 In at 2.58 Å, where S had 3 In at 2.52 Å, and lies 0.4 Å off the site. At a charge of 0, with one unpaired electron, it has 3 In at 2.58 Å, where S had 3 In at 2.52 Å, and lies 0.3 Å off the site.", "The following capture's numbers are only for information, and aren't settled, since a carrier has a wide orbital, which so small a cell confines. At a charge of 0 the defect can capture an electron from the conduction-band bottom, which frees 1.34 eV. The atoms then move, by 2.2 amu^½ Å in mass-weighted distance, and give 0.12 eV to phonons, so the emission peaks at 1.21 eV. Of that relaxation, 0.07 eV is the correction for the cell's size, mostly for the ions' polarisation beyond it. The motion and its forces are only those within the cell. They relax too little within the cell for the phonons' energy to be told from noise, but by a classical estimate the band is 0.19 eV wide at half its height at 300 K. As it came, that energy is 23 meV, for a Huang–Rhys factor of 5.5, which is only for information. The two states' parabolas cross 3.0 eV up, which is the classical barrier to capture without light. Any error in HSE06's gap passes into these energies.", "With the Fermi level at the valence-band top, the formation energy is 1.56 eV at a charge of +1. By these runs that charge is never stable, and in a larger cell the defect may not keep it.", "The remaining notes are on the crystal's structure and ground state.", "The crystal lies 14 meV per atom above another structure of this formula, a measured one (COD 1540925) in space group Pnnm."]}, "run_times": {"this_property": ["Our DFT code, r²SCAN single point, 2 runs (4 atoms): 6 s (100 k-points) and 9 s (432 k-points) on 4 vCPUs (AMD EPYC).", "Our DFT code, r²SCAN single point with band energies, 2 runs (4 atoms, 100 k-points): 6 s (bands at 3 k-points) and 9 s (bands at 82 k-points) on 4 vCPUs (AMD EPYC).", "Our DFT code, HSE06 single point with band energies (4 atoms, 196 k-points, bands at 1 k-point): 36 s on 16 vCPUs (AMD EPYC).", "Our DFT code, r²SCAN single point with band energies (4 atoms, 256 k-points, bands at 4 k-points): 6 s on 4 vCPUs (AMD EPYC).", "Our DFT code, r²SCAN DFPT Γ-point phonons, permittivity and Born charges with their ground state (4 atoms, 256 k-points, 1,372-point k-mesh for the density and further k-points of its own for the field's response): 35 s on 16 vCPUs (AMD EPYC).", "pydefect, finite-size charge corrections, 11 runs: 2 to 3 s each on 4 vCPUs (Intel Xeon), summing to 23 s.", "Its runs, timed or not, include those on the perfect crystal, and any on an element, but not those behind its hull of competing phases."]}}